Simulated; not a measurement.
{"formula": "MgAl2S4", "space_group": "R-3m", "property": "orbital make-up of the electronic states", "method": {"name": "r²SCAN+rVV10, with Löwdin's projections of the states", "program": "our DFT code", "known_error": "In our tests on 61 crystals, our DFT code and VASP agreed within 0.05 eV on a centre and 1 point on a share nine times in ten, but another choice of orbitals often changes a share by 10 to 60% of itself, and typically moves a centre by 0.1 eV, or by 0.3 for an early metal's d and 0.7 for a metal's p."}, "notes": ["Our DFT code projects the states on free atoms' orbitals, made orthogonal by Löwdin's method, and our own script averages over energy, so counts and shares are approximate.", "A shell's centre is the mean energy of the middle 80% of its filled states, over all its element's atoms, and its marks are the means around their 10% and 90% points. Its count includes its share of the bonds, so a formally empty shell has one too.", "Energies are from the valence-band top, and states are counted down to −17 eV. A shell may have gaps between its marks, so its centre is a mean and needn't be a level. Weight in a distant band can pull a mark far out, and the centre too.", "The shares of the highest filled and the lowest empty state are means over any states that are degenerate with them. Those within 0.3 eV can differ, since a flatter band nearby can outweigh that state.", "The remaining notes are on the crystal's structure and ground state.", "The gap in r²SCAN+rVV10 is typically 20 to 30% too narrow, by our tests."], "caution": "Some of these results are doubtful; see the notes after them.", "structure": {"cell": {"a": 3.685, "c": 36.643}, "sites": [["Mg", "3a", 0, 0, 0], ["Al", "6c", 0, 0, 0.2369], ["S", "6c", 0, 0, 0.1224], ["S", "6c", 0, 0, 0.2957]], "relaxed_in": "r²SCAN+rVV10", "starting_structure": "a calculated one from the Materials Project"}, "values": {"filled_shells": {"Al 3p": {"electrons_per_atom": 1.6, "centre_eV": null, "lower_mark_eV": null, "upper_mark_eV": -2.7}, "S 3p": {"electrons_per_atom": 4.9, "centre_eV": -2.88, "lower_mark_eV": -5.5, "upper_mark_eV": -0.9}}, "shares_within_0.3_eV_of_the_valence_band_top_percent": {"S 3p": 96, "Al 3p": 2, "the rest": 2}, "shares_within_0.3_eV_of_the_conduction_band_bottom_percent": {"Al 3p": 48, "S 3p": 7, "the rest": 44}, "shares_of_the_highest_filled_state_percent": {"S 3p": 96, "Al 3p": 3, "the rest": 1}, "shares_of_the_lowest_empty_state_percent": {"Al 3p": 56, "S 3p": 3, "the rest": 40}}, "ground_state": {"method": "r²SCAN+rVV10", "program": "our DFT code", "energy_above_hull_meV_per_atom": 38, "magnetic_order": "none"}, "notes_on_the_results": {"notes": ["Part of Al 3p lies far down, among the s bands, which pull its lower mark down to −13.7 eV, and can pull its centre too, which comes out at −6.99 eV, so neither is given as a value.", "The rest of the states lies in shells that aren't named, such as most elements' outer s, or in no orbital, as between the atoms. At the conduction-band bottom it is so large that the named shells are a poor description. Most metals' empty p shells aren't projected on, so their neighbours' counts and shares take in part of that weight.", "The remaining notes are on the crystal's structure and ground state.", "The crystal lies 38 meV per atom above another structure of this formula, a measured one (COD 1536643) in space group Pnma."]}, "run_times": {"this_property": ["Our DFT code, r²SCAN+rVV10 single point with density of states (7 atoms, 8×8×8 k-mesh, 17×17×17 k-mesh for the density of states): 12 s on 16 vCPUs (AMD EPYC)."]}}